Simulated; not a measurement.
{"formula": "Rb3K5H8", "space_group": "R-3m", "property": "refractive index and optical absorption", "method": {"name": "r²SCAN by independent particles, moved to HSE06's gap, without excitons, local fields, phonons or spin–orbit coupling", "program": "dft", "known_error": "In our tests on 54 crystals with direct gaps over 1.2 eV, it missed the refractive index measured below the gap by 3% on average, while Abbe numbers were about a quarter too high, and absorption near the edge was often only half the measured."}, "notes": ["The onsets share the error of HSE06's gap. In our tests on 150 semiconductors to which it gave 1 to 4 eV, HSE06 missed the measured gap by 0.3 eV on average, and was up to about 1 eV too narrow in ionic ones.", "The remaining notes are on the crystal's structure and ground state.", "The gap in r²SCAN is typically 20 to 30% too narrow, by our tests."], "values": {"refractive_index_at_long_wavelengths": 1.59, "electronic_permittivity": 2.53, "refractive_index_at_589_nm": 1.64, "birefringence_at_long_wavelengths": 0.0, "birefringence_at_589_nm": 0.0, "abbe_number": 17, "onset_of_direct_absorption_at_1_per_μm_eV": 4.12, "onset_above_band_gap_eV": 0.13, "onset_of_direct_absorption_at_10_per_μm_eV": 4.38, "direct_absorption_at_589_nm_per_μm": 0, "efficiency_of_an_ideal_solar_cell_0.5_μm_thick_by_direct_absorption_percent": 0.0}, "structure": {"cell": {"a": 8.19, "c": 20.078}, "sites": [["Rb", "9d", 0.5, 0, 0.5], ["K", "3a", 0, 0, 0], ["K", "3b", 0, 0, 0.5], ["K", "9e", 0.5, 0, 0], ["H", "6c", 0, 0, 0.2544], ["H", "18h", 0.1639, 0.8361, 0.5861]], "relaxed_in": "r²SCAN", "starting_structure": "a calculated one from the Alexandria database"}, "ground_state": {"method": "r²SCAN", "program": "dft", "energy_above_hull_meV_per_atom": 5, "magnetic_order": "none"}, "notes_on_the_results": {"notes": ["Every transition is moved up by 0.60 eV, which makes the least direct gap 3.99 eV, as in HSE06. That is also its band gap.", "The transition across r²SCAN's least direct gap, at Γ, is forbidden or nearly so: its Kane energy 2|p|²/m is under 0.01 eV. The first transition at that point whose mean Kane energy is 1 eV or more lies 0.11 eV higher.", "The polarisations' onsets lie close together: their spread, from where one reaches 1 per μm to where all do, is 0.01 eV.", "Up to 11 eV, the mean ε₂, smoothed by 0.1 eV, has peaks of 2.8 at 5.6 eV, 3.5 at 6.8 eV, 3.1 at 8.7 eV and 1.1 at 10.3 eV."]}, "run_times": {"this_property": ["HSE06 single point with band energies (16 atoms, 16 k-points, bands at 2 k-points): 12 s on 16 vCPUs (AMD EPYC).", "r²SCAN single point with independent-particle optics (16 atoms, 50 k-points, 112 bands, k·p interpolation between the k-points): 39 s on 4 vCPUs (Intel Xeon).", "r²SCAN single point with independent-particle optics (16 atoms, 50 k-points, 1 k-point for the optics, 32 empty bands): 10 s on 4 vCPUs (Intel Xeon).", "Together these used 6.5 vCPU-minutes."]}}